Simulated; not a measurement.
{"material": "amorphous Al₀.₆Dy₀.₄O₁.₅ on 4H-SiC", "family": "amorphous insulators on GaN and silicon carbide", "design": {"channel": "4H-SiC", "host": "Al", "guest": "Dy", "share": 0.4, "nitrogen": 0}, "what": "one periodic stack of amorphous Al₀.₆Dy₀.₄O₁.₅ and 4H-SiC(0001), with two interfaces", "formula": "Al24Dy16C120H24O72Si120", "method": "Quenched from the melt with the learned potential PET-MAD, and partly relaxed in r²SCAN (our DFT code) with the channel's inner planes held. The barriers use this stack's line-up, HSE06 edges for the channel, and dielectric-dependent PBE0 edges for the vibrating glass. The channel is two mirrored halves, whose backs are capped with hydrogen and face each other across a gap.", "check_against_measurements": {"summary": "Barriers for holes were compared with 18 photoemission values from three groups, mostly of simple oxides on GaN. A change of insulator within one group's values was 0.63 eV off, against 1.03 eV for predicting no change, but among the metal oxides alone it was hardly better than predicting no change. Barriers for electrons failed the same check (1.6 eV off, no better than no change), and oxynitrides, the interface's own dipole and the other properties are unchecked.", "properties": {"barrier for holes": {"bar": "missed, with an error in a change of 0.63 eV, where 0.5 was allowed and predicting no change gives 1.03", "least_change_taken_as_resolved": "0.65 eV"}}, "failed": {"barrier for electrons": "an error in a change of 1.63 eV, against a bar of 0.50 and 1.60 for predicting no change"}}, "known_limit": "Against 12 measured cases on GaN and SiC, ten of this method's conduction edges were within about 0.8 eV, as often high as low. MgO's was about 3 eV too low, and that of an oxide of Al and Ti 1.5 eV too high. So a change in the barrier for electrons between insulators was no better than predicting none. Where our DFT code holds a lanthanide's 4f shell in the core, it uses pslibrary's PAW files with an added f projector. That projector was set by agreement with VASP, so a repeat in VASP isn't wholly independent.", "caveats": ["The learned potential treated Dy as Y. DFT has Dy with its 4f shell in the core, so the edges leave out any 4f levels.", "By our own rule, a cell is partly crystallised if its cations' strongest Bragg peak is over half a perfect crystal's. Glassy ones have 0.15 to 0.4 of it, and some lie between.", "The hybrid's gaps of these glasses can miss those of real films by about 2 eV either way. Silica's is 9.9 eV against a measured 8.9 (Afanas'ev and Stesmans, 2000), and MgO's barriers on GaN are 2.3 eV for holes and 0.1 for electrons, against a measured 1.2 and 2.8 (Supardan and colleagues, 2019)."], "against_photoemission": "This very pair wasn't compared. In the check's Al₂O₃ on 4H-SiC, the insulator's conduction edge over the channel's valence edge is 0.82 eV below one group's measured value, and the barrier for holes is 0.71 eV above one group's measured value. This design may miss by another amount.", "quench_ps": 13.8, "partly_crystallised": false, "strongest_bragg_peak_of_the_cations": 0.217, "barriers_ev": {"electrons": 0.953, "holes": 2.435}, "r2scan_gap_at_one_k_point_ev": 2.965, "largest_force_left_ev_angstrom": 0.096, "structure_from_learned_potential": {"lattice_angstrom": [[9.228, 5.328, 0.0], [-9.228, 5.328, 0.0], [0.0, 0.0, 43.352]], "sites_fractional": [["Si", 0.0002, 0.5012, 0.6294], ["Si", 0.1647, 0.8364, 0.6339], ["Si", 0.9956, 0.0021, 0.6337], ["Si", 0.1718, 0.3423, 0.6335], ["Si", 0.335, 0.6699, 0.632], ["Si", 0.3331, 0.1674, 0.6339], ["Si", 0.5003, 0.5053, 0.6334], ["Si", 0.6657, 0.8402, 0.6322], ["Si", 0.4924, 0.9989, 0.6318], ["Si", 0.6682, 0.3347, 0.6317], ["Si", 0.8323, 0.6657, 0.6328], ["Si", 0.8331, 0.1682, 0.6302], ["C", 0.1679, 0.6709, 0.6184], ["C", 0.3291, 0.0018, 0.6176], ["C", 0.1663, 0.1699, 0.62], ["C", 0.3352, 0.5045, 0.6175], ["C", 0.4982, 0.8356, 0.6172], ["C", 0.5002, 0.3361, 0.6194], ["C", 0.6667, 0.6708, 0.6188], ["C", 0.8332, 0.0022, 0.6172], ["C", 0.6635, 0.1659, 0.6176], ["C", 0.8324, 0.5005, 0.6166], ["C", 0.9988, 0.8361, 0.6189], ["C", 0.0022, 0.3346, 0.617], ["Si", 0.1673, 0.668, 0.5742], ["Si", 0.3321, 0.0002, 0.5742], ["Si", 0.1665, 0.1671, 0.5751], ["Si", 0.3337, 0.5007, 0.5741], ["Si", 0.4996, 0.8334, 0.5739], ["Si", 0.4998, 0.3337, 0.5747], ["Si", 0.6665, 0.6674, 0.5746], ["Si", 0.8335, 1.0, 0.5738], ["Si", 0.6657, 0.1663, 0.5739], ["Si", 0.8328, 0.5, 0.5736], ["Si", 0.0, 0.8342, 0.5748], ["Si", 0.0009, 0.3333, 0.5737], ["C", 0.1667, 0.5, 0.5597], ["C", 0.3333, 0.8333, 0.5597], ["C", 0.1667, 1.0, 0.5597], ["C", 0.3333, 0.3333, 0.5597], ["C", 0.5, 0.6667, 0.5597], ["C", 0.5, 0.1667, 0.5597], ["C", 0.6667, 0.5, 0.5597], ["C", 0.8333, 0.8333, 0.5597], ["C", 0.6667, 1.0, 0.5597], ["C", 0.8333, 0.3333, 0.5597], ["C", 0.0, 0.6667, 0.5597], ["C", 0.0, 0.1667, 0.5597], ["Si", 0.1667, 0.5, 0.516], ["Si", 0.3333, 0.8333, 0.516], ["Si", 0.1667, 1.0, 0.516], ["Si", 0.3333, 0.3333, 0.516], ["Si", 0.5, 0.6667, 0.516], ["Si", 0.5, 0.1667, 0.516], ["Si", 0.6667, 0.5, 0.516], ["Si", 0.8333, 0.8333, 0.516], ["Si", 0.6667, 1.0, 0.516], ["Si", 0.8333, 0.3333, 0.516], ["Si", 0.0, 0.6667, 0.516], ["Si", 0.0, 0.1667, 0.516], ["C", 0.1667, 0.6667, 0.5014], ["C", 0.3333, 0.0, 0.5014], ["C", 0.1667, 0.1667, 0.5014], ["C", 0.3333, 0.5, 0.5014], ["C", 0.5, 0.8333, 0.5014], ["C", 0.5, 0.3333, 0.5014], ["C", 0.6667, 0.6667, 0.5014], ["C", 0.8333, 0.0, 0.5014], ["C", 0.6667, 0.1667, 0.5014], ["C", 0.8333, 0.5, 0.5014], ["C", 0.0, 0.8333, 0.5014], ["C", 0.0, 0.3333, 0.5014], ["Si", 0.1667, 0.6667, 0.4579], ["Si", 0.3333, 0.0, 0.4579], ["Si", 0.1667, 0.1667, 0.4579], ["Si", 0.3333, 0.5, 0.4579], ["Si", 0.5, 0.8333, 0.4579], ["Si", 0.5, 0.3333, 0.4579], ["Si", 0.6667, 0.6667, 0.4579], ["Si", 0.8333, 0.0, 0.4579], ["Si", 0.6667, 0.1667, 0.4579], ["Si", 0.8333, 0.5, 0.4579], ["Si", 0.0, 0.8333, 0.4579], ["Si", 0.0, 0.3333, 0.4579], ["C", 1.0, 0.5, 0.4435], ["C", 0.1667, 0.8333, 0.4435], ["C", 0.0, 0.0, 0.4435], ["C", 0.1667, 0.3333, 0.4435], ["C", 0.3333, 0.6667, 0.4435], ["C", 0.3333, 0.1667, 0.4435], ["C", 0.5, 0.5, 0.4435], ["C", 0.6667, 0.8333, 0.4435], ["C", 0.5, 1.0, 0.4435], ["C", 0.6667, 0.3333, 0.4435], ["C", 0.8333, 0.6667, 0.4435], ["C", 0.8333, 0.1667, 0.4435], ["Si", 1.0, 0.5, 0.3998], ["Si", 0.1667, 0.8333, 0.3998], ["Si", 0.0, 0.0, 0.3998], ["Si", 0.1667, 0.3333, 0.3998], ["Si", 0.3333, 0.6667, 0.3998], ["Si", 0.3333, 0.1667, 0.3998], ["Si", 0.5, 0.5, 0.3998], ["Si", 0.6667, 0.8333, 0.3998], ["Si", 0.5, 1.0, 0.3998], ["Si", 0.6667, 0.3333, 0.3998], ["Si", 0.8333, 0.6667, 0.3998], ["Si", 0.8333, 0.1667, 0.3998], ["C", 0.1667, 0.6667, 0.3853], ["C", 0.3333, 0.0, 0.3853], ["C", 0.1667, 0.1667, 0.3853], ["C", 0.3333, 0.5, 0.3853], ["C", 0.5, 0.8333, 0.3853], ["C", 0.5, 0.3333, 0.3853], ["C", 0.6667, 0.6667, 0.3853], ["C", 0.8333, 0.0, 0.3853], ["C", 0.6667, 0.1667, 0.3853], ["C", 0.8333, 0.5, 0.3853], ["C", 0.0, 0.8333, 0.3853], ["C", 0.0, 0.3333, 0.3853], ["H", 0.1667, 0.6667, 0.3606], ["H", 0.3333, 0.0, 0.3606], ["H", 0.1667, 0.1667, 0.3606], ["H", 0.3333, 0.5, 0.3606], ["H", 0.5, 0.8333, 0.3606], ["H", 0.5, 0.3333, 0.3606], ["H", 0.6667, 0.6667, 0.3606], ["H", 0.8333, 0.0, 0.3606], ["H", 0.6667, 0.1667, 0.3606], ["H", 0.8333, 0.5, 0.3606], ["H", 0.0, 0.8333, 0.3606], ["H", 0.0, 0.3333, 0.3606], ["Si", 0.0025, 0.5059, 0.9977], ["Si", 0.165, 0.835, 0.0011], ["Si", 0.9991, 0.999, 0.0005], ["Si", 0.1701, 0.3326, 0.9999], ["Si", 0.3322, 0.6657, 0.9997], ["Si", 0.33, 0.1597, 0.0006], ["Si", 0.4978, 0.5006, 0.0009], ["Si", 0.6704, 0.841, 0.9999], ["Si", 0.4978, 0.9998, 0.9994], ["Si", 0.664, 0.3315, 0.0002], ["Si", 0.8317, 0.6673, 0.9996], ["Si", 0.8295, 0.1668, 0.9999], ["C", 0.1663, 0.6679, 0.0143], ["C", 0.3328, 0.9973, 0.0154], ["C", 0.1657, 0.1643, 0.0146], ["C", 0.3327, 0.5003, 0.0151], ["C", 0.5005, 0.8342, 0.0135], ["C", 0.4976, 0.332, 0.0142], ["C", 0.6664, 0.6698, 0.0138], ["C", 0.8355, 0.0042, 0.0149], ["C", 0.6644, 0.1663, 0.0146], ["C", 0.8325, 0.5, 0.0131], ["C", 0.9972, 0.8322, 0.0148], ["C", 0.0001, 0.3355, 0.0122], ["Si", 0.1664, 0.6666, 0.0579], ["Si", 0.3335, 0.9994, 0.0585], ["Si", 0.1665, 0.1662, 0.0582], ["Si", 0.3332, 0.5001, 0.0583], ["Si", 0.5, 0.8335, 0.0577], ["Si", 0.4995, 0.3329, 0.058], ["Si", 0.6667, 0.6675, 0.0579], ["Si", 0.8338, 0.0009, 0.0583], ["Si", 0.6661, 0.1665, 0.0581], ["Si", 0.8335, 0.5001, 0.0576], ["Si", 0.9994, 0.833, 0.0583], ["Si", 0.0, 0.3341, 0.0572], ["C", 0.1667, 0.5, 0.0725], ["C", 0.3333, 0.8333, 0.0725], ["C", 0.1667, 1.0, 0.0725], ["C", 0.3333, 0.3333, 0.0725], ["C", 0.5, 0.6667, 0.0725], ["C", 0.5, 0.1667, 0.0725], ["C", 0.6667, 0.5, 0.0725], ["C", 0.8333, 0.8333, 0.0725], ["C", 0.6667, 1.0, 0.0725], ["C", 0.8333, 0.3333, 0.0725], ["C", 0.0, 0.6667, 0.0725], ["C", 0.0, 0.1667, 0.0725], ["Si", 0.1667, 0.5, 0.1162], ["Si", 0.3333, 0.8333, 0.1162], ["Si", 0.1667, 1.0, 0.1162], ["Si", 0.3333, 0.3333, 0.1162], ["Si", 0.5, 0.6667, 0.1162], ["Si", 0.5, 0.1667, 0.1162], ["Si", 0.6667, 0.5, 0.1162], ["Si", 0.8333, 0.8333, 0.1162], ["Si", 0.6667, 1.0, 0.1162], ["Si", 0.8333, 0.3333, 0.1162], ["Si", 0.0, 0.6667, 0.1162], ["Si", 0.0, 0.1667, 0.1162], ["C", 0.1667, 0.6667, 0.1307], ["C", 0.3333, 0.0, 0.1307], ["C", 0.1667, 0.1667, 0.1307], ["C", 0.3333, 0.5, 0.1307], ["C", 0.5, 0.8333, 0.1307], ["C", 0.5, 0.3333, 0.1307], ["C", 0.6667, 0.6667, 0.1307], ["C", 0.8333, 0.0, 0.1307], ["C", 0.6667, 0.1667, 0.1307], ["C", 0.8333, 0.5, 0.1307], ["C", 0.0, 0.8333, 0.1307], ["C", 0.0, 0.3333, 0.1307], ["Si", 0.1667, 0.6667, 0.1743], ["Si", 0.3333, 0.0, 0.1743], ["Si", 0.1667, 0.1667, 0.1743], ["Si", 0.3333, 0.5, 0.1743], ["Si", 0.5, 0.8333, 0.1743], ["Si", 0.5, 0.3333, 0.1743], ["Si", 0.6667, 0.6667, 0.1743], ["Si", 0.8333, 0.0, 0.1743], ["Si", 0.6667, 0.1667, 0.1743], ["Si", 0.8333, 0.5, 0.1743], ["Si", 0.0, 0.8333, 0.1743], ["Si", 0.0, 0.3333, 0.1743], ["C", 1.0, 0.5, 0.1886], ["C", 0.1667, 0.8333, 0.1886], ["C", 0.0, 0.0, 0.1886], ["C", 0.1667, 0.3333, 0.1886], ["C", 0.3333, 0.6667, 0.1886], ["C", 0.3333, 0.1667, 0.1886], ["C", 0.5, 0.5, 0.1886], ["C", 0.6667, 0.8333, 0.1886], ["C", 0.5, 1.0, 0.1886], ["C", 0.6667, 0.3333, 0.1886], ["C", 0.8333, 0.6667, 0.1886], ["C", 0.8333, 0.1667, 0.1886], ["Si", 1.0, 0.5, 0.2323], ["Si", 0.1667, 0.8333, 0.2323], ["Si", 0.0, 0.0, 0.2323], ["Si", 0.1667, 0.3333, 0.2323], ["Si", 0.3333, 0.6667, 0.2323], ["Si", 0.3333, 0.1667, 0.2323], ["Si", 0.5, 0.5, 0.2323], ["Si", 0.6667, 0.8333, 0.2323], ["Si", 0.5, 1.0, 0.2323], ["Si", 0.6667, 0.3333, 0.2323], ["Si", 0.8333, 0.6667, 0.2323], ["Si", 0.8333, 0.1667, 0.2323], ["C", 0.1667, 0.6667, 0.2469], ["C", 0.3333, 0.0, 0.2469], ["C", 0.1667, 0.1667, 0.2469], ["C", 0.3333, 0.5, 0.2469], ["C", 0.5, 0.8333, 0.2469], ["C", 0.5, 0.3333, 0.2469], ["C", 0.6667, 0.6667, 0.2469], ["C", 0.8333, 0.0, 0.2469], ["C", 0.6667, 0.1667, 0.2469], ["C", 0.8333, 0.5, 0.2469], ["C", 0.0, 0.8333, 0.2469], ["C", 0.0, 0.3333, 0.2469], ["H", 0.1667, 0.6667, 0.2715], ["H", 0.3333, 0.0, 0.2715], ["H", 0.1667, 0.1667, 0.2715], ["H", 0.3333, 0.5, 0.2715], ["H", 0.5, 0.8333, 0.2715], ["H", 0.5, 0.3333, 0.2715], ["H", 0.6667, 0.6667, 0.2715], ["H", 0.8333, 0.0, 0.2715], ["H", 0.6667, 0.1667, 0.2715], ["H", 0.8333, 0.5, 0.2715], ["H", 0.0, 0.8333, 0.2715], ["H", 0.0, 0.3333, 0.2715], ["O", 0.8342, 0.1769, 0.6683], ["O", 0.0345, 0.7254, 0.7403], ["O", 0.9864, 0.434, 0.8017], ["O", 0.994, 0.4871, 0.667], ["O", 0.9754, 0.6796, 0.9153], ["O", 0.501, 0.2615, 0.8518], ["Dy", 0.9448, 0.3006, 0.755], ["Al", 0.8833, 0.2508, 0.8976], ["O", 0.4744, 0.1407, 0.7261], ["O", 0.2652, 0.7329, 0.7852], ["O", 0.0602, 0.9895, 0.7893], ["O", 0.9855, 0.9844, 0.9621], ["Al", 0.6558, 0.165, 0.9377], ["O", 0.231, 0.5461, 0.7292], ["O", 0.3241, 0.6583, 0.9625], ["O", 0.6907, 0.5963, 0.7303], ["O", 0.2095, 0.6405, 0.8441], ["Al", 0.8348, 0.5154, 0.9321], ["O", 0.1668, 0.9701, 0.9115], ["Dy", 0.2466, 0.1254, 0.8661], ["Dy", 0.8854, 0.7771, 0.812], ["O", 0.1537, 0.2776, 0.7674], ["O", 0.4922, 0.5071, 0.6713], ["Al", 0.093, 0.1623, 0.8004], ["Dy", 0.6305, 0.6798, 0.9311], ["Al", 0.5642, 0.0513, 0.7426], ["O", 0.1674, 0.4844, 0.9102], ["Dy", 0.687, 0.9781, 0.8001], ["O", 0.6621, 0.8698, 0.6693], ["O", 0.1605, 0.8495, 0.9631], ["Al", 0.3764, 0.7133, 0.7527], ["O", 0.1882, 0.3287, 0.9632], ["O", 0.9206, 0.1547, 0.8036], ["O", 0.8863, 0.4101, 0.7215], ["O", 0.4789, 0.1278, 0.9143], ["O", 0.335, 0.1576, 0.6721], ["O", 0.4976, 0.7084, 0.7188], ["O", 0.484, 0.5792, 0.8333], ["O", 0.4607, 0.375, 0.7796], ["Dy", 0.5704, 0.395, 0.7074], ["Dy", 0.569, 0.2609, 0.8], ["Al", 0.5548, 0.5648, 0.7954], ["O", 0.805, 0.8881, 0.7239], ["O", 0.9796, 0.3211, 0.8628], ["Dy", 0.2379, 0.4591, 0.861], ["O", 0.6986, 0.1766, 0.7694], ["Al", 0.3322, 0.0074, 0.6973], ["O", 0.6924, 0.5264, 0.8121], ["O", 0.2913, 0.3164, 0.8998], ["O", 0.8351, 0.6708, 0.9611], ["O", 0.6656, 0.4986, 0.913], ["Al", 0.8442, 0.3359, 0.6852], ["Al", 0.8657, 0.8635, 0.873], ["O", 0.4998, 0.5007, 0.9631], ["Dy", 0.5453, 0.0813, 0.8688], ["Al", 0.6575, 0.736, 0.7403], ["O", 0.709, 0.0841, 0.9042], ["Al", 0.807, 0.0221, 0.6973], ["O", 0.3593, 0.3872, 0.7205], ["O", 0.6623, 0.3233, 0.9617], ["O", 0.3967, 0.027, 0.7966], ["O", 0.8322, 0.653, 0.6697], ["O", 0.9838, 0.1807, 0.9167], ["Al", 0.5546, 0.751, 0.8523], ["O", 0.1656, 0.8384, 0.6723], ["Al", 0.8546, 0.021, 0.9397], ["O", 0.9768, 0.0046, 0.672], ["Dy", 0.1081, 0.7692, 0.8737], ["O", 0.6852, 0.3338, 0.6701], ["Dy", 0.1518, 0.1845, 0.7051], ["O", 0.804, 0.146, 0.9618], ["O", 0.3281, 0.1397, 0.9633], ["O", 0.8389, 0.6905, 0.8623], ["Dy", 0.9328, 0.7999, 0.7068], ["O", 0.5288, 0.8896, 0.7647], ["Al", 0.1898, 0.6299, 0.9352], ["O", 0.9515, 0.1695, 0.7188], ["O", 0.8101, 0.3477, 0.9152], ["O", 0.7436, 0.8698, 0.8453], ["O", 0.5027, 0.8728, 0.8362], ["O", 0.3467, 0.6739, 0.6709], ["Dy", 0.1169, 0.6371, 0.7063], ["O", 0.4177, 0.5855, 0.7731], ["Al", 0.4997, 0.8534, 0.693], ["Dy", 0.1966, 0.9172, 0.7648], ["O", 0.1954, 0.3672, 0.6713], ["O", 0.8482, 0.8769, 0.9131], ["O", 0.1788, 0.0039, 0.7201], ["O", 0.6912, 0.7559, 0.7826], ["O", 0.4619, 0.978, 0.6692], ["Al", 0.3167, 0.9662, 0.9347], ["O", 0.0333, 0.9512, 0.8551], ["O", 0.3451, 0.8486, 0.7202], ["O", 0.1964, 0.2587, 0.8336], ["O", 0.6923, 0.8641, 0.962], ["O", 0.2731, 0.7954, 0.9141], ["Al", 0.3411, 0.866, 0.82], ["O", 0.5252, 0.6661, 0.8881], ["O", 0.3125, 0.9502, 0.8544], ["O", 0.0116, 0.5297, 0.9595], ["O", 0.6463, 0.0157, 0.7119], ["Al", 0.0128, 0.8459, 0.9369], ["Dy", 0.4597, 0.3155, 0.9329], ["Al", 0.3318, 0.4057, 0.76], ["O", 0.7097, 0.1881, 0.8318], ["Al", 0.1137, 0.6138, 0.8086], ["O", 0.4965, 0.0114, 0.9613], ["Dy", 0.6221, 0.5014, 0.8613], ["Al", 0.8989, 0.2818, 0.8268], ["O", 0.0699, 0.7483, 0.8157], ["Al", 0.1592, 0.3251, 0.9248], ["Al", 0.3556, 0.5302, 0.696]]}, "structure_after_r2scan": {"lattice_angstrom": [[9.228, 5.328, 0.0], [-9.228, 5.328, 0.0], [0.0, 0.0, 43.352]], "sites_fractional": [["Si", 0.9999, 0.4996, 0.6295], ["Si", 0.1649, 0.8345, 0.6337], ["Si", 0.996, 0.0004, 0.6335], ["Si", 0.1717, 0.3404, 0.6336], ["Si", 0.3354, 0.6679, 0.6319], ["Si", 0.3339, 0.1655, 0.634], ["Si", 0.5005, 0.5032, 0.6334], ["Si", 0.6659, 0.8384, 0.632], ["Si", 0.4931, 0.9971, 0.6317], ["Si", 0.6691, 0.3334, 0.6317], ["Si", 0.8325, 0.6644, 0.6326], ["Si", 0.8332, 0.1665, 0.6303], ["C", 0.168, 0.669, 0.6184], ["C", 0.3299, 0.0003, 0.6176], ["C", 0.1669, 0.1685, 0.62], ["C", 0.3352, 0.5026, 0.6175], ["C", 0.4985, 0.8339, 0.6171], ["C", 0.5007, 0.3345, 0.6194], ["C", 0.6667, 0.6693, 0.6188], ["C", 0.8334, 0.0009, 0.6172], ["C", 0.6638, 0.1644, 0.6177], ["C", 0.8328, 0.4995, 0.6165], ["C", 0.9993, 0.8347, 0.6188], ["C", 0.0022, 0.3332, 0.6171], ["Si", 0.1673, 0.6676, 0.5743], ["Si", 0.3322, 1.0, 0.5743], ["Si", 0.1666, 0.1668, 0.5751], ["Si", 0.3337, 0.5005, 0.5742], ["Si", 0.4995, 0.8331, 0.5739], ["Si", 0.5001, 0.3335, 0.5748], ["Si", 0.6665, 0.6671, 0.5747], ["Si", 0.8335, 0.9999, 0.5739], ["Si", 0.6657, 0.166, 0.574], ["Si", 0.8328, 0.4998, 0.5737], ["Si", 0.0001, 0.8339, 0.5748], ["Si", 0.0009, 0.3329, 0.5738], ["C", 0.1667, 0.5, 0.5597], ["C", 0.3333, 0.8333, 0.5597], ["C", 0.1667, 1.0, 0.5597], ["C", 0.3333, 0.3333, 0.5597], ["C", 0.5, 0.6667, 0.5597], ["C", 0.5, 0.1667, 0.5597], ["C", 0.6667, 0.5, 0.5597], ["C", 0.8333, 0.8333, 0.5597], ["C", 0.6667, 1.0, 0.5597], ["C", 0.8333, 0.3333, 0.5597], ["C", 0.0, 0.6667, 0.5597], ["C", 0.0, 0.1667, 0.5597], ["Si", 0.1667, 0.5, 0.516], ["Si", 0.3333, 0.8333, 0.516], ["Si", 0.1667, 1.0, 0.516], ["Si", 0.3333, 0.3333, 0.516], ["Si", 0.5, 0.6667, 0.516], ["Si", 0.5, 0.1667, 0.516], ["Si", 0.6667, 0.5, 0.516], ["Si", 0.8333, 0.8333, 0.516], ["Si", 0.6667, 1.0, 0.516], ["Si", 0.8333, 0.3333, 0.516], ["Si", 0.0, 0.6667, 0.516], ["Si", 0.0, 0.1667, 0.516], ["C", 0.1667, 0.6667, 0.5014], ["C", 0.3333, 0.0, 0.5014], ["C", 0.1667, 0.1667, 0.5014], ["C", 0.3333, 0.5, 0.5014], ["C", 0.5, 0.8333, 0.5014], ["C", 0.5, 0.3333, 0.5014], ["C", 0.6667, 0.6667, 0.5014], ["C", 0.8333, 0.0, 0.5014], ["C", 0.6667, 0.1667, 0.5014], ["C", 0.8333, 0.5, 0.5014], ["C", 0.0, 0.8333, 0.5014], ["C", 0.0, 0.3333, 0.5014], ["Si", 0.1667, 0.6667, 0.4579], ["Si", 0.3333, 0.0, 0.4579], ["Si", 0.1667, 0.1667, 0.4579], ["Si", 0.3333, 0.5, 0.4579], ["Si", 0.5, 0.8333, 0.4579], ["Si", 0.5, 0.3333, 0.4579], ["Si", 0.6667, 0.6667, 0.4579], ["Si", 0.8333, 0.0, 0.4579], ["Si", 0.6667, 0.1667, 0.4579], ["Si", 0.8333, 0.5, 0.4579], ["Si", 0.0, 0.8333, 0.4579], ["Si", 0.0, 0.3333, 0.4579], ["C", 1.0, 0.5, 0.4435], ["C", 0.1667, 0.8333, 0.4435], ["C", 0.0, 0.0, 0.4435], ["C", 0.1667, 0.3333, 0.4435], ["C", 0.3333, 0.6667, 0.4435], ["C", 0.3333, 0.1667, 0.4435], ["C", 0.5, 0.5, 0.4435], ["C", 0.6667, 0.8333, 0.4435], ["C", 0.5, 1.0, 0.4435], ["C", 0.6667, 0.3333, 0.4435], ["C", 0.8333, 0.6667, 0.4435], ["C", 0.8333, 0.1667, 0.4435], ["Si", 1.0, 0.5, 0.3998], ["Si", 0.1667, 0.8333, 0.3998], ["Si", 0.0, 0.0, 0.3998], ["Si", 0.1667, 0.3333, 0.3998], ["Si", 0.3333, 0.6667, 0.3998], ["Si", 0.3333, 0.1667, 0.3998], ["Si", 0.5, 0.5, 0.3998], ["Si", 0.6667, 0.8333, 0.3998], ["Si", 0.5, 1.0, 0.3998], ["Si", 0.6667, 0.3333, 0.3998], ["Si", 0.8333, 0.6667, 0.3998], ["Si", 0.8333, 0.1667, 0.3998], ["C", 0.1667, 0.6667, 0.3853], ["C", 0.3333, 0.0, 0.3853], ["C", 0.1667, 0.1667, 0.3853], ["C", 0.3333, 0.5, 0.3853], ["C", 0.5, 0.8333, 0.3853], ["C", 0.5, 0.3333, 0.3853], ["C", 0.6667, 0.6667, 0.3853], ["C", 0.8333, 0.0, 0.3853], ["C", 0.6667, 0.1667, 0.3853], ["C", 0.8333, 0.5, 0.3853], ["C", 0.0, 0.8333, 0.3853], ["C", 0.0, 0.3333, 0.3853], ["H", 0.1667, 0.6667, 0.3606], ["H", 0.3333, 0.0, 0.3606], ["H", 0.1667, 0.1667, 0.3606], ["H", 0.3333, 0.5, 0.3606], ["H", 0.5, 0.8333, 0.3606], ["H", 0.5, 0.3333, 0.3606], ["H", 0.6667, 0.6667, 0.3606], ["H", 0.8333, 0.0, 0.3606], ["H", 0.6667, 0.1667, 0.3606], ["H", 0.8333, 0.5, 0.3606], ["H", 0.0, 0.8333, 0.3606], ["H", 0.0, 0.3333, 0.3606], ["Si", 0.0022, 0.503, 0.9981], ["Si", 0.1664, 0.8337, 0.0011], ["Si", 0.0003, 0.9978, 0.0005], ["Si", 0.1704, 0.3312, 0.9999], ["Si", 0.3309, 0.6634, 0.9994], ["Si", 0.3312, 0.159, 0.0003], ["Si", 0.4982, 0.4985, 0.0005], ["Si", 0.6709, 0.839, 0.9995], ["Si", 0.4986, 0.9981, 0.9995], ["Si", 0.6656, 0.3301, 0.0001], ["Si", 0.8337, 0.6664, 0.9995], ["Si", 0.8305, 0.1645, 0.9999], ["C", 0.166, 0.6664, 0.0144], ["C", 0.3337, 0.9964, 0.0154], ["C", 0.1666, 0.1634, 0.0146], ["C", 0.3334, 0.4991, 0.0149], ["C", 0.5005, 0.8321, 0.0132], ["C", 0.4989, 0.3308, 0.014], ["C", 0.6673, 0.668, 0.0134], ["C", 0.8359, 0.0021, 0.0148], ["C", 0.6654, 0.1648, 0.0146], ["C", 0.833, 0.4987, 0.0133], ["C", 0.9988, 0.8315, 0.0148], ["C", 0.0006, 0.3336, 0.0123], ["Si", 0.1663, 0.6664, 0.0578], ["Si", 0.3335, 0.9991, 0.0584], ["Si", 0.1666, 0.1659, 0.058], ["Si", 0.3333, 0.4999, 0.058], ["Si", 0.5, 0.833, 0.0575], ["Si", 0.4996, 0.3326, 0.0578], ["Si", 0.6668, 0.6672, 0.0576], ["Si", 0.8339, 0.0005, 0.0582], ["Si", 0.6662, 0.1661, 0.058], ["Si", 0.8335, 0.4998, 0.0575], ["Si", 0.9996, 0.8328, 0.0582], ["Si", 0.0001, 0.3336, 0.0572], ["C", 0.1667, 0.5, 0.0725], ["C", 0.3333, 0.8333, 0.0725], ["C", 0.1667, 1.0, 0.0725], ["C", 0.3333, 0.3333, 0.0725], ["C", 0.5, 0.6667, 0.0725], ["C", 0.5, 0.1667, 0.0725], ["C", 0.6667, 0.5, 0.0725], ["C", 0.8333, 0.8333, 0.0725], ["C", 0.6667, 1.0, 0.0725], ["C", 0.8333, 0.3333, 0.0725], ["C", 0.0, 0.6667, 0.0725], ["C", 0.0, 0.1667, 0.0725], ["Si", 0.1667, 0.5, 0.1162], ["Si", 0.3333, 0.8333, 0.1162], ["Si", 0.1667, 1.0, 0.1162], ["Si", 0.3333, 0.3333, 0.1162], ["Si", 0.5, 0.6667, 0.1162], ["Si", 0.5, 0.1667, 0.1162], ["Si", 0.6667, 0.5, 0.1162], ["Si", 0.8333, 0.8333, 0.1162], ["Si", 0.6667, 1.0, 0.1162], ["Si", 0.8333, 0.3333, 0.1162], ["Si", 0.0, 0.6667, 0.1162], ["Si", 0.0, 0.1667, 0.1162], ["C", 0.1667, 0.6667, 0.1307], ["C", 0.3333, 0.0, 0.1307], ["C", 0.1667, 0.1667, 0.1307], ["C", 0.3333, 0.5, 0.1307], ["C", 0.5, 0.8333, 0.1307], ["C", 0.5, 0.3333, 0.1307], ["C", 0.6667, 0.6667, 0.1307], ["C", 0.8333, 0.0, 0.1307], ["C", 0.6667, 0.1667, 0.1307], ["C", 0.8333, 0.5, 0.1307], ["C", 0.0, 0.8333, 0.1307], ["C", 0.0, 0.3333, 0.1307], ["Si", 0.1667, 0.6667, 0.1743], ["Si", 0.3333, 0.0, 0.1743], ["Si", 0.1667, 0.1667, 0.1743], ["Si", 0.3333, 0.5, 0.1743], ["Si", 0.5, 0.8333, 0.1743], ["Si", 0.5, 0.3333, 0.1743], ["Si", 0.6667, 0.6667, 0.1743], ["Si", 0.8333, 0.0, 0.1743], ["Si", 0.6667, 0.1667, 0.1743], ["Si", 0.8333, 0.5, 0.1743], ["Si", 0.0, 0.8333, 0.1743], ["Si", 0.0, 0.3333, 0.1743], ["C", 1.0, 0.5, 0.1886], ["C", 0.1667, 0.8333, 0.1886], ["C", 0.0, 0.0, 0.1886], ["C", 0.1667, 0.3333, 0.1886], ["C", 0.3333, 0.6667, 0.1886], ["C", 0.3333, 0.1667, 0.1886], ["C", 0.5, 0.5, 0.1886], ["C", 0.6667, 0.8333, 0.1886], ["C", 0.5, 1.0, 0.1886], ["C", 0.6667, 0.3333, 0.1886], ["C", 0.8333, 0.6667, 0.1886], ["C", 0.8333, 0.1667, 0.1886], ["Si", 1.0, 0.5, 0.2323], ["Si", 0.1667, 0.8333, 0.2323], ["Si", 0.0, 0.0, 0.2323], ["Si", 0.1667, 0.3333, 0.2323], ["Si", 0.3333, 0.6667, 0.2323], ["Si", 0.3333, 0.1667, 0.2323], ["Si", 0.5, 0.5, 0.2323], ["Si", 0.6667, 0.8333, 0.2323], ["Si", 0.5, 1.0, 0.2323], ["Si", 0.6667, 0.3333, 0.2323], ["Si", 0.8333, 0.6667, 0.2323], ["Si", 0.8333, 0.1667, 0.2323], ["C", 0.1667, 0.6667, 0.2469], ["C", 0.3333, 0.0, 0.2469], ["C", 0.1667, 0.1667, 0.2469], ["C", 0.3333, 0.5, 0.2469], ["C", 0.5, 0.8333, 0.2469], ["C", 0.5, 0.3333, 0.2469], ["C", 0.6667, 0.6667, 0.2469], ["C", 0.8333, 0.0, 0.2469], ["C", 0.6667, 0.1667, 0.2469], ["C", 0.8333, 0.5, 0.2469], ["C", 0.0, 0.8333, 0.2469], ["C", 0.0, 0.3333, 0.2469], ["H", 0.1667, 0.6667, 0.2715], ["H", 0.3333, 0.0, 0.2715], ["H", 0.1667, 0.1667, 0.2715], ["H", 0.3333, 0.5, 0.2715], ["H", 0.5, 0.8333, 0.2715], ["H", 0.5, 0.3333, 0.2715], ["H", 0.6667, 0.6667, 0.2715], ["H", 0.8333, 0.0, 0.2715], ["H", 0.6667, 0.1667, 0.2715], ["H", 0.8333, 0.5, 0.2715], ["H", 0.0, 0.8333, 0.2715], ["H", 0.0, 0.3333, 0.2715], ["O", 0.8354, 0.1739, 0.6685], ["O", 0.0358, 0.7187, 0.7398], ["O", 0.9863, 0.4251, 0.802], ["O", 0.9931, 0.4848, 0.667], ["O", 0.9855, 0.6715, 0.9158], ["O", 0.5039, 0.253, 0.852], ["Dy", 0.9436, 0.2913, 0.7553], ["Al", 0.8845, 0.2411, 0.8973], ["O", 0.4771, 0.1357, 0.7257], ["O", 0.267, 0.7225, 0.785], ["O", 0.0601, 0.9804, 0.7891], ["O", 0.9875, 0.9824, 0.9621], ["Al", 0.66, 0.1608, 0.9378], ["O", 0.2346, 0.5421, 0.7288], ["O", 0.3167, 0.6539, 0.9625], ["O", 0.6851, 0.5811, 0.7308], ["O", 0.2081, 0.6312, 0.8442], ["Al", 0.8409, 0.5067, 0.9327], ["O", 0.1714, 0.9656, 0.9113], ["Dy", 0.25, 0.119, 0.8661], ["Dy", 0.8871, 0.768, 0.812], ["O", 0.154, 0.2682, 0.767], ["O", 0.4912, 0.5021, 0.6713], ["Al", 0.093, 0.1529, 0.8001], ["Dy", 0.6413, 0.6746, 0.9314], ["Al", 0.5631, 0.0434, 0.743], ["O", 0.1678, 0.4805, 0.9099], ["Dy", 0.6885, 0.9683, 0.8], ["O", 0.6623, 0.8671, 0.6692], ["O", 0.1639, 0.8472, 0.963], ["Al", 0.3783, 0.7034, 0.753], ["O", 0.187, 0.3254, 0.9632], ["O", 0.9214, 0.1458, 0.8033], ["O", 0.8922, 0.4046, 0.7215], ["O", 0.4836, 0.1239, 0.9141], ["O", 0.3367, 0.1546, 0.6722], ["O", 0.4993, 0.7022, 0.7186], ["O", 0.4846, 0.5701, 0.8331], ["O", 0.4604, 0.3641, 0.7801], ["Dy", 0.5655, 0.3837, 0.7069], ["Dy", 0.5712, 0.253, 0.8006], ["Al", 0.5567, 0.5554, 0.7952], ["O", 0.8048, 0.8773, 0.723], ["O", 0.9809, 0.3108, 0.8626], ["Dy", 0.2351, 0.4484, 0.8607], ["O", 0.7005, 0.1674, 0.7695], ["Al", 0.3339, 0.0024, 0.6971], ["O", 0.6943, 0.5194, 0.8123], ["O", 0.2927, 0.3119, 0.8997], ["O", 0.8407, 0.6704, 0.9609], ["O", 0.6737, 0.4935, 0.9133], ["Al", 0.8453, 0.333, 0.6853], ["Al", 0.8695, 0.8546, 0.8728], ["O", 0.5013, 0.4964, 0.9626], ["Dy", 0.5462, 0.0709, 0.869], ["Al", 0.6589, 0.7256, 0.7398], ["O", 0.712, 0.0737, 0.9049], ["Al", 0.8057, 0.0146, 0.6973], ["O", 0.3584, 0.3799, 0.7204], ["O", 0.6678, 0.322, 0.9615], ["O", 0.4005, 0.0191, 0.7958], ["O", 0.8335, 0.6521, 0.6695], ["O", 0.9872, 0.1747, 0.9165], ["Al", 0.5587, 0.742, 0.8519], ["O", 0.166, 0.836, 0.6722], ["Al", 0.8564, 0.016, 0.9395], ["O", 0.9782, 0.0014, 0.6718], ["Dy", 0.112, 0.7644, 0.8731], ["O", 0.6871, 0.3316, 0.67], ["Dy", 0.1517, 0.1792, 0.7051], ["O", 0.8059, 0.1419, 0.9619], ["O", 0.3317, 0.1395, 0.9631], ["O", 0.8451, 0.6819, 0.8623], ["Dy", 0.9419, 0.8004, 0.7057], ["O", 0.528, 0.8808, 0.7648], ["Al", 0.186, 0.6275, 0.9345], ["O", 0.9496, 0.1587, 0.7194], ["O", 0.8115, 0.338, 0.9149], ["O", 0.7482, 0.8598, 0.8446], ["O", 0.5047, 0.8626, 0.8361], ["O", 0.3482, 0.6706, 0.6708], ["Dy", 0.1199, 0.6319, 0.706], ["O", 0.4192, 0.5752, 0.7729], ["Al", 0.5001, 0.8483, 0.693], ["Dy", 0.1958, 0.9077, 0.7649], ["O", 0.1947, 0.3634, 0.6714], ["O", 0.8569, 0.8709, 0.9132], ["O", 0.1815, 0.9992, 0.7203], ["O", 0.6924, 0.7475, 0.7822], ["O", 0.4624, 0.9737, 0.6691], ["Al", 0.3213, 0.962, 0.9347], ["O", 0.0377, 0.9408, 0.8551], ["O", 0.3465, 0.8449, 0.7198], ["O", 0.196, 0.2486, 0.8334], ["O", 0.6942, 0.8603, 0.9615], ["O", 0.2803, 0.794, 0.9136], ["Al", 0.345, 0.8591, 0.8193], ["O", 0.5427, 0.66, 0.8875], ["O", 0.316, 0.9438, 0.8536], ["O", 0.0066, 0.522, 0.9597], ["O", 0.6461, 0.0083, 0.7123], ["Al", 0.0158, 0.8412, 0.9368], ["Dy", 0.4631, 0.3118, 0.9322], ["Al", 0.3335, 0.395, 0.7602], ["O", 0.7106, 0.1767, 0.832], ["Al", 0.1147, 0.6054, 0.8085], ["O", 0.4981, 0.0086, 0.9613], ["Dy", 0.6249, 0.4963, 0.8617], ["Al", 0.8991, 0.2716, 0.8266], ["O", 0.0749, 0.7433, 0.8146], ["Al", 0.1612, 0.3222, 0.9248], ["Al", 0.3559, 0.5247, 0.696]]}, "definitions": "The barrier for holes is the channel's valence edge less the insulator's, and that for electrons is the insulator's conduction edge less the channel's. By our own rule, the glass's valence edge passes over one filled level for every 20 anions, which in oxides usually puts it 0.2 to 0.7 eV under the highest, and with nitrogen can put it further. Its conduction edge passes over up to as many empty levels that are spread over fewer than ten atoms.", "run_times": ["r²SCAN and HSE06 on the channel's crystal in our DFT code (8 atoms): 8 s on 16 vCPUs (Intel Xeon).", "melt, quench and vibrations of the glass with PET-MAD, 6 runs (110 atoms): 1,160 to 1,350 s each on 4 vCPUs (Intel Xeon).", "r²SCAN relaxation of the glass in our DFT code, 6 runs (110 atoms): 170 to 516 s each on 16 vCPUs (Intel Xeon).", "levels of the glass in our DFT code, once with HSE06 and twice with dielectric-dependent PBE0, 6 runs (110 atoms): 285 to 752 s each on 16 vCPUs (Intel Xeon).", "melt and quench of the insulator on the channel with PET-MAD, 10 runs (280 atoms): 725 to 2,323 s each on 16 vCPUs (AMD EPYC, Intel Xeon).", "r²SCAN relaxation of the stack in our DFT code, 10 runs (376 atoms): 175 to 543 s each on 16 vCPUs (Intel Xeon)."]}